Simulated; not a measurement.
{"material": "amorphous Mg₀.₈La₀.₂O₁.₁ on 4H-SiC", "family": "amorphous insulators on GaN and silicon carbide", "design": {"channel": "4H-SiC", "host": "Mg", "guest": "La", "share": 0.2, "nitrogen": 0}, "what": "one periodic stack of amorphous Mg₀.₈La₀.₂O₁.₁ and 4H-SiC(0001), with two interfaces", "formula": "La10Mg40C120H24O67Si120", "method": "Quenched from the melt with the learned potential PET-MAD, and partly relaxed in r²SCAN with the channel's inner planes held. The barriers use this stack's line-up, HSE06 edges for the channel, and dielectric-dependent PBE0 edges for the vibrating glass. The channel is two mirrored halves, whose backs are capped with hydrogen and face each other across a gap.", "check_against_measurements": {"summary": "Barriers for holes were compared with 18 photoemission values from three groups, mostly of simple oxides on GaN. A change of insulator within one group's values was 0.63 eV off, against 1.03 eV for predicting no change, but among the metal oxides alone it was hardly better than predicting no change. Barriers for electrons failed the same check (1.6 eV off, no better than no change), and oxynitrides, the interface's own dipole and the other properties are unchecked.", "properties": {"barrier for holes": {"bar": "missed, with an error in a change of 0.63 eV, where 0.5 was allowed and predicting no change gives 1.03", "least_change_taken_as_resolved": "0.65 eV"}}, "failed": {"barrier for electrons": "an error in a change of 1.63 eV, against a bar of 0.50 and 1.60 for predicting no change"}}, "known_limit": "Against 12 measured cases on GaN and SiC, ten of this method's conduction edges were within about 0.8 eV, as often high as low. MgO's was about 3 eV too low, and that of an oxide of Al and Ti 1.5 eV too high. So a change in the barrier for electrons between insulators was no better than predicting none.", "caveats": ["By our own rule, a cell is partly crystallised if its cations' strongest Bragg peak is over half a perfect crystal's. Glassy ones have 0.15 to 0.4 of it, and some lie between.", "The hybrid's gaps of these glasses can miss those of real films by about 2 eV either way. Silica's is 9.9 eV against a measured 8.9 (Afanas'ev and Stesmans, 2000), and MgO's barriers on GaN are 2.3 eV for holes and 0.1 for electrons, against a measured 1.2 and 2.8 (Supardan and colleagues, 2019)."], "why_null": "On GaN, this method put the conduction edge about 3 eV too low for MgO, and 1.5 eV too high for an oxide of Al and Ti, so it gives no barrier for electrons for insulators like those.", "quench_ps": 14.1, "partly_crystallised": false, "strongest_bragg_peak_of_the_cations": 0.287, "barriers_ev": {"electrons": null, "holes": 2.164}, "r2scan_gap_at_one_k_point_ev": 2.417, "largest_force_left_ev_angstrom": 0.112, "structure_from_learned_potential": {"lattice_angstrom": [[9.228, 5.328, 0.0], [-9.228, 5.328, 0.0], [0.0, 0.0, 45.666]], "sites_fractional": [["Si", 0.9994, 0.4996, 0.6002], ["Si", 0.1695, 0.8354, 0.6016], ["Si", 0.0003, 0.0048, 0.6008], ["Si", 0.17, 0.3372, 0.5986], ["Si", 0.3336, 0.6695, 0.6003], ["Si", 0.3334, 0.1713, 0.6015], ["Si", 0.5017, 0.5049, 0.6002], ["Si", 0.6703, 0.8372, 0.6021], ["Si", 0.5015, 0.0031, 0.6006], ["Si", 0.6669, 0.3391, 0.5996], ["Si", 0.8369, 0.6702, 0.5999], ["Si", 0.8366, 0.1666, 0.5984], ["C", 0.1663, 0.6685, 0.5869], ["C", 0.3338, 0.0029, 0.5878], ["C", 0.1679, 0.1686, 0.5863], ["C", 0.3365, 0.505, 0.586], ["C", 0.5021, 0.8361, 0.5873], ["C", 0.4993, 0.3363, 0.5866], ["C", 0.6691, 0.6701, 0.587], ["C", 0.8337, 0.9999, 0.5859], ["C", 0.6685, 0.1704, 0.5867], ["C", 0.8349, 0.5027, 0.5862], ["C", 0.004, 0.8375, 0.5873], ["C", 0.0016, 0.3354, 0.5857], ["Si", 0.1665, 0.6671, 0.5452], ["Si", 0.333, 0.0003, 0.5455], ["Si", 0.1668, 0.1666, 0.545], ["Si", 0.3342, 0.5011, 0.5448], ["Si", 0.5006, 0.8338, 0.5455], ["Si", 0.4995, 0.3338, 0.5451], ["Si", 0.6669, 0.6674, 0.5453], ["Si", 0.8331, 0.9993, 0.5449], ["Si", 0.6667, 0.1672, 0.545], ["Si", 0.8336, 0.5004, 0.5449], ["Si", 0.0009, 0.8341, 0.5454], ["Si", 0.0002, 0.3338, 0.5446], ["C", 0.1667, 0.5, 0.5313], ["C", 0.3333, 0.8333, 0.5313], ["C", 0.1667, 1.0, 0.5313], ["C", 0.3333, 0.3333, 0.5313], ["C", 0.5, 0.6667, 0.5313], ["C", 0.5, 0.1667, 0.5313], ["C", 0.6667, 0.5, 0.5313], ["C", 0.8333, 0.8333, 0.5313], ["C", 0.6667, 1.0, 0.5313], ["C", 0.8333, 0.3333, 0.5313], ["C", 0.0, 0.6667, 0.5313], ["C", 0.0, 0.1667, 0.5313], ["Si", 0.1667, 0.5, 0.4898], ["Si", 0.3333, 0.8333, 0.4898], ["Si", 0.1667, 1.0, 0.4898], ["Si", 0.3333, 0.3333, 0.4898], ["Si", 0.5, 0.6667, 0.4898], ["Si", 0.5, 0.1667, 0.4898], ["Si", 0.6667, 0.5, 0.4898], ["Si", 0.8333, 0.8333, 0.4898], ["Si", 0.6667, 1.0, 0.4898], ["Si", 0.8333, 0.3333, 0.4898], ["Si", 0.0, 0.6667, 0.4898], ["Si", 0.0, 0.1667, 0.4898], ["C", 0.1667, 0.6667, 0.476], ["C", 0.3333, 0.0, 0.476], ["C", 0.1667, 0.1667, 0.476], ["C", 0.3333, 0.5, 0.476], ["C", 0.5, 0.8333, 0.476], ["C", 0.5, 0.3333, 0.476], ["C", 0.6667, 0.6667, 0.476], ["C", 0.8333, 0.0, 0.476], ["C", 0.6667, 0.1667, 0.476], ["C", 0.8333, 0.5, 0.476], ["C", 0.0, 0.8333, 0.476], ["C", 0.0, 0.3333, 0.476], ["Si", 0.1667, 0.6667, 0.4347], ["Si", 0.3333, 0.0, 0.4347], ["Si", 0.1667, 0.1667, 0.4347], ["Si", 0.3333, 0.5, 0.4347], ["Si", 0.5, 0.8333, 0.4347], ["Si", 0.5, 0.3333, 0.4347], ["Si", 0.6667, 0.6667, 0.4347], ["Si", 0.8333, 0.0, 0.4347], ["Si", 0.6667, 0.1667, 0.4347], ["Si", 0.8333, 0.5, 0.4347], ["Si", 0.0, 0.8333, 0.4347], ["Si", 0.0, 0.3333, 0.4347], ["C", 1.0, 0.5, 0.421], ["C", 0.1667, 0.8333, 0.421], ["C", 0.0, 0.0, 0.421], ["C", 0.1667, 0.3333, 0.421], ["C", 0.3333, 0.6667, 0.421], ["C", 0.3333, 0.1667, 0.421], ["C", 0.5, 0.5, 0.421], ["C", 0.6667, 0.8333, 0.421], ["C", 0.5, 1.0, 0.421], ["C", 0.6667, 0.3333, 0.421], ["C", 0.8333, 0.6667, 0.421], ["C", 0.8333, 0.1667, 0.421], ["Si", 1.0, 0.5, 0.3796], ["Si", 0.1667, 0.8333, 0.3796], ["Si", 0.0, 0.0, 0.3796], ["Si", 0.1667, 0.3333, 0.3796], ["Si", 0.3333, 0.6667, 0.3796], ["Si", 0.3333, 0.1667, 0.3796], ["Si", 0.5, 0.5, 0.3796], ["Si", 0.6667, 0.8333, 0.3796], ["Si", 0.5, 1.0, 0.3796], ["Si", 0.6667, 0.3333, 0.3796], ["Si", 0.8333, 0.6667, 0.3796], ["Si", 0.8333, 0.1667, 0.3796], ["C", 0.1667, 0.6667, 0.3657], ["C", 0.3333, 0.0, 0.3657], ["C", 0.1667, 0.1667, 0.3657], ["C", 0.3333, 0.5, 0.3657], ["C", 0.5, 0.8333, 0.3657], ["C", 0.5, 0.3333, 0.3657], ["C", 0.6667, 0.6667, 0.3657], ["C", 0.8333, 0.0, 0.3657], ["C", 0.6667, 0.1667, 0.3657], ["C", 0.8333, 0.5, 0.3657], ["C", 0.0, 0.8333, 0.3657], ["C", 0.0, 0.3333, 0.3657], ["H", 0.1667, 0.6667, 0.3423], ["H", 0.3333, 0.0, 0.3423], ["H", 0.1667, 0.1667, 0.3423], ["H", 0.3333, 0.5, 0.3423], ["H", 0.5, 0.8333, 0.3423], ["H", 0.5, 0.3333, 0.3423], ["H", 0.6667, 0.6667, 0.3423], ["H", 0.8333, 0.0, 0.3423], ["H", 0.6667, 0.1667, 0.3423], ["H", 0.8333, 0.5, 0.3423], ["H", 0.0, 0.8333, 0.3423], ["H", 0.0, 0.3333, 0.3423], ["Si", 0.0009, 0.5029, 0.0015], ["Si", 0.1635, 0.8344, 0.9998], ["Si", 0.9968, 0.9983, 0.999], ["Si", 0.1665, 0.334, 0.9994], ["Si", 0.3332, 0.6697, 0.999], ["Si", 0.3276, 0.1633, 0.0008], ["Si", 0.497, 0.4982, 0.0003], ["Si", 0.6628, 0.8344, 0.0001], ["Si", 0.5002, 0.0008, 0.999], ["Si", 0.6677, 0.3345, 0.001], ["Si", 0.829, 0.6647, 0.0002], ["Si", 0.8343, 0.1678, 0.0003], ["C", 0.1674, 0.6696, 0.0138], ["C", 0.3321, 0.9986, 0.0136], ["C", 0.1625, 0.1656, 0.0136], ["C", 0.3327, 0.5016, 0.0133], ["C", 0.4981, 0.8345, 0.0137], ["C", 0.4982, 0.3323, 0.0137], ["C", 0.6637, 0.6664, 0.0134], ["C", 0.8316, 0.9998, 0.0136], ["C", 0.6666, 0.1671, 0.0135], ["C", 0.8326, 0.5013, 0.0144], ["C", 0.9964, 0.8318, 0.0134], ["C", 0.0001, 0.3345, 0.0139], ["Si", 0.1673, 0.6675, 0.0552], ["Si", 0.3332, 0.9994, 0.055], ["Si", 0.1655, 0.1664, 0.055], ["Si", 0.3332, 0.5004, 0.0549], ["Si", 0.4995, 0.8336, 0.055], ["Si", 0.4996, 0.3331, 0.0552], ["Si", 0.6662, 0.6668, 0.0551], ["Si", 0.8332, 0.0, 0.055], ["Si", 0.6665, 0.1664, 0.0551], ["Si", 0.8333, 0.5004, 0.0556], ["Si", 0.9994, 0.8332, 0.055], ["Si", 0.0002, 0.3333, 0.0552], ["C", 0.1667, 0.5, 0.0688], ["C", 0.3333, 0.8333, 0.0688], ["C", 0.1667, 1.0, 0.0688], ["C", 0.3333, 0.3333, 0.0688], ["C", 0.5, 0.6667, 0.0688], ["C", 0.5, 0.1667, 0.0688], ["C", 0.6667, 0.5, 0.0688], ["C", 0.8333, 0.8333, 0.0688], ["C", 0.6667, 1.0, 0.0688], ["C", 0.8333, 0.3333, 0.0688], ["C", 0.0, 0.6667, 0.0688], ["C", 0.0, 0.1667, 0.0688], ["Si", 0.1667, 0.5, 0.1103], ["Si", 0.3333, 0.8333, 0.1103], ["Si", 0.1667, 1.0, 0.1103], ["Si", 0.3333, 0.3333, 0.1103], ["Si", 0.5, 0.6667, 0.1103], ["Si", 0.5, 0.1667, 0.1103], ["Si", 0.6667, 0.5, 0.1103], ["Si", 0.8333, 0.8333, 0.1103], ["Si", 0.6667, 1.0, 0.1103], ["Si", 0.8333, 0.3333, 0.1103], ["Si", 0.0, 0.6667, 0.1103], ["Si", 0.0, 0.1667, 0.1103], ["C", 0.1667, 0.6667, 0.1241], ["C", 0.3333, 0.0, 0.1241], ["C", 0.1667, 0.1667, 0.1241], ["C", 0.3333, 0.5, 0.1241], ["C", 0.5, 0.8333, 0.1241], ["C", 0.5, 0.3333, 0.1241], ["C", 0.6667, 0.6667, 0.1241], ["C", 0.8333, 0.0, 0.1241], ["C", 0.6667, 0.1667, 0.1241], ["C", 0.8333, 0.5, 0.1241], ["C", 0.0, 0.8333, 0.1241], ["C", 0.0, 0.3333, 0.1241], ["Si", 0.1667, 0.6667, 0.1654], ["Si", 0.3333, 0.0, 0.1654], ["Si", 0.1667, 0.1667, 0.1654], ["Si", 0.3333, 0.5, 0.1654], ["Si", 0.5, 0.8333, 0.1654], ["Si", 0.5, 0.3333, 0.1654], ["Si", 0.6667, 0.6667, 0.1654], ["Si", 0.8333, 0.0, 0.1654], ["Si", 0.6667, 0.1667, 0.1654], ["Si", 0.8333, 0.5, 0.1654], ["Si", 0.0, 0.8333, 0.1654], ["Si", 0.0, 0.3333, 0.1654], ["C", 1.0, 0.5, 0.1791], ["C", 0.1667, 0.8333, 0.1791], ["C", 0.0, 0.0, 0.1791], ["C", 0.1667, 0.3333, 0.1791], ["C", 0.3333, 0.6667, 0.1791], ["C", 0.3333, 0.1667, 0.1791], ["C", 0.5, 0.5, 0.1791], ["C", 0.6667, 0.8333, 0.1791], ["C", 0.5, 1.0, 0.1791], ["C", 0.6667, 0.3333, 0.1791], ["C", 0.8333, 0.6667, 0.1791], ["C", 0.8333, 0.1667, 0.1791], ["Si", 1.0, 0.5, 0.2205], ["Si", 0.1667, 0.8333, 0.2205], ["Si", 0.0, 0.0, 0.2205], ["Si", 0.1667, 0.3333, 0.2205], ["Si", 0.3333, 0.6667, 0.2205], ["Si", 0.3333, 0.1667, 0.2205], ["Si", 0.5, 0.5, 0.2205], ["Si", 0.6667, 0.8333, 0.2205], ["Si", 0.5, 1.0, 0.2205], ["Si", 0.6667, 0.3333, 0.2205], ["Si", 0.8333, 0.6667, 0.2205], ["Si", 0.8333, 0.1667, 0.2205], ["C", 0.1667, 0.6667, 0.2344], ["C", 0.3333, 0.0, 0.2344], ["C", 0.1667, 0.1667, 0.2344], ["C", 0.3333, 0.5, 0.2344], ["C", 0.5, 0.8333, 0.2344], ["C", 0.5, 0.3333, 0.2344], ["C", 0.6667, 0.6667, 0.2344], ["C", 0.8333, 0.0, 0.2344], ["C", 0.6667, 0.1667, 0.2344], ["C", 0.8333, 0.5, 0.2344], ["C", 0.0, 0.8333, 0.2344], ["C", 0.0, 0.3333, 0.2344], ["H", 0.1667, 0.6667, 0.2578], ["H", 0.3333, 0.0, 0.2578], ["H", 0.1667, 0.1667, 0.2578], ["H", 0.3333, 0.5, 0.2578], ["H", 0.5, 0.8333, 0.2578], ["H", 0.5, 0.3333, 0.2578], ["H", 0.6667, 0.6667, 0.2578], ["H", 0.8333, 0.0, 0.2578], ["H", 0.6667, 0.1667, 0.2578], ["H", 0.8333, 0.5, 0.2578], ["H", 0.0, 0.8333, 0.2578], ["H", 0.0, 0.3333, 0.2578], ["Mg", 0.6563, 0.6748, 0.9427], ["Mg", 0.9691, 0.8157, 0.9391], ["Mg", 0.1645, 0.6781, 0.9397], ["O", 0.7146, 0.8916, 0.7058], ["Mg", 0.4903, 0.3146, 0.9476], ["O", 0.6737, 0.342, 0.9648], ["Mg", 0.5187, 0.9043, 0.773], ["Mg", 0.4456, 0.7757, 0.8316], ["O", 0.6749, 0.8398, 0.6379], ["O", 0.428, 0.8773, 0.6952], ["O", 0.6743, 0.5493, 0.697], ["O", 0.169, 0.142, 0.7484], ["La", 0.7757, 0.4222, 0.8264], ["O", 0.1581, 0.8378, 0.9634], ["Mg", 0.8244, 0.9924, 0.9426], ["O", 0.1494, 0.4172, 0.7801], ["O", 0.1736, 0.2412, 0.8237], ["Mg", 0.3521, 0.5622, 0.7742], ["Mg", 0.7934, 0.069, 0.8138], ["O", 0.0015, 0.4908, 0.6363], ["O", 0.575, 0.8144, 0.8657], ["O", 0.9847, 0.9842, 0.9633], ["Mg", 0.6734, 0.3569, 0.7098], ["Mg", 0.6742, 0.1764, 0.9379], ["O", 0.9863, 0.2158, 0.6875], ["O", 0.8792, 0.1089, 0.8543], ["Mg", 0.3202, 0.5044, 0.9396], ["La", 0.113, 0.3658, 0.7219], ["O", 0.6669, 0.3456, 0.6357], ["O", 0.9431, 0.4185, 0.8573], ["O", 0.4529, 0.2564, 0.7084], ["Mg", 0.7933, 0.9341, 0.8791], ["Mg", 0.4784, 0.4489, 0.7171], ["O", 0.5054, 0.0057, 0.9631], ["O", 0.5755, 0.0705, 0.7488], ["O", 0.3416, 0.7261, 0.7599], ["Mg", 0.8243, 0.9603, 0.759], ["Mg", 0.2713, 0.7626, 0.7224], ["O", 0.6248, 0.1973, 0.8582], ["O", 0.6534, 0.1866, 0.6894], ["O", 0.9044, 0.172, 0.7536], ["La", 0.14, 0.8233, 0.8706], ["O", 0.4845, 0.3752, 0.864], ["O", 0.2712, 0.0598, 0.8595], ["O", 0.2281, 0.7026, 0.8413], ["O", 0.9421, 0.0123, 0.7984], ["O", 0.1746, 0.3424, 0.634], ["Mg", 0.084, 0.2007, 0.7802], ["La", 0.1858, 0.7764, 0.7892], ["O", 0.4773, 0.2642, 0.8053], ["Mg", 0.537, 0.1215, 0.8204], ["O", 0.3313, 0.6732, 0.963], ["O", 0.965, 0.5938, 0.7954], ["Mg", 0.6766, 0.516, 0.6545], ["Mg", 0.3391, 0.2377, 0.8365], ["Mg", 0.7647, 0.2374, 0.7617], ["O", 0.0032, 0.5096, 0.9657], ["Mg", 0.0206, 0.0541, 0.8385], ["Mg", 0.7936, 0.2085, 0.8781], ["Mg", 0.8883, 0.0153, 0.6724], ["O", 0.334, 0.1823, 0.6378], ["Mg", 0.0665, 0.9426, 0.7323], ["La", 0.3855, 0.056, 0.6747], ["O", 0.4487, 0.4631, 0.7582], ["Mg", 0.0067, 0.3479, 0.9435], ["O", 0.2886, 0.8566, 0.9109], ["La", 0.1477, 0.4426, 0.8305], ["La", 0.4936, 0.7158, 0.6724], ["O", 0.8421, 0.6699, 0.6359], ["Mg", 0.0088, 0.3241, 0.6527], ["Mg", 0.8175, 0.5949, 0.7678], ["O", 0.1684, 0.8307, 0.6389], ["O", 0.7381, 0.212, 0.8039], ["Mg", 0.5115, 0.4688, 0.798], ["O", 0.3243, 0.1583, 0.9654], ["O", 0.4972, 0.6088, 0.913], ["O", 0.2184, 0.8984, 0.7427], ["O", 0.6576, 0.8337, 0.9642], ["O", 0.8453, 0.3402, 0.9168], ["O", 0.4957, 0.4917, 0.9637], ["Mg", 0.6279, 0.0188, 0.7114], ["O", 0.5094, 0.0184, 0.6364], ["O", 0.8403, 0.1702, 0.9641], ["Mg", 0.3398, 0.0094, 0.9422], ["O", 0.9868, 0.6595, 0.9136], ["O", 0.7108, 0.596, 0.8069], ["O", 0.1679, 0.3424, 0.9638], ["O", 0.8172, 0.6534, 0.9635], ["O", 0.8419, 0.1655, 0.6345], ["O", 0.416, 0.5772, 0.8181], ["Mg", 0.802, 0.8075, 0.8088], ["Mg", 0.0013, 0.4958, 0.895], ["O", 0.9789, 0.8919, 0.6926], ["O", 0.5028, 0.5062, 0.6367], ["Mg", 0.4711, 0.1953, 0.8801], ["O", 0.1498, 0.5915, 0.6986], ["O", 0.4266, 0.926, 0.8081], ["O", 0.3259, 0.6708, 0.6361], ["O", 0.6665, 0.8793, 0.792], ["O", 0.8115, 0.8296, 0.9152], ["O", 0.8885, 0.8438, 0.8512], ["Mg", 0.3264, 0.3497, 0.6568], ["La", 0.6013, 0.6119, 0.8675], ["O", 0.7227, 0.0413, 0.9104], ["Mg", 0.8432, 0.4981, 0.9421], ["Mg", 0.6897, 0.1871, 0.6493], ["Mg", 0.1567, 0.6501, 0.6578], ["O", 0.1612, 0.5084, 0.9168], ["O", 0.737, 0.4009, 0.75], ["Mg", 0.9997, 0.8402, 0.6534], ["Mg", 0.7916, 0.7549, 0.7106], ["La", 0.3978, 0.1671, 0.7554], ["O", 0.3439, 0.4634, 0.6922], ["La", 0.4944, 0.8342, 0.9145], ["O", 0.4963, 0.1805, 0.9202], ["O", 0.9942, 0.0023, 0.6364], ["O", 0.8692, 0.7937, 0.7516]]}, "structure_after_r2scan": {"lattice_angstrom": [[9.228, 5.328, 0.0], [-9.228, 5.328, 0.0], [0.0, 0.0, 45.666]], "sites_fractional": [["Si", 0.9988, 0.4992, 0.6], ["Si", 0.1681, 0.8335, 0.6012], ["Si", 0.9994, 0.0023, 0.6008], ["Si", 0.1687, 0.3354, 0.5988], ["Si", 0.3329, 0.6678, 0.6001], ["Si", 0.333, 0.1689, 0.6011], ["Si", 0.5008, 0.5031, 0.6], ["Si", 0.6685, 0.8364, 0.6015], ["Si", 0.4993, 0.0011, 0.6002], ["Si", 0.6669, 0.3384, 0.5994], ["Si", 0.8349, 0.6689, 0.6001], ["Si", 0.8356, 0.1654, 0.5983], ["C", 0.1659, 0.6673, 0.5867], ["C", 0.3325, 0.0012, 0.5873], ["C", 0.167, 0.1671, 0.5865], ["C", 0.3353, 0.5029, 0.5861], ["C", 0.5007, 0.8348, 0.587], ["C", 0.4989, 0.3349, 0.5865], ["C", 0.6677, 0.669, 0.5869], ["C", 0.8335, 0.9994, 0.5859], ["C", 0.6677, 0.1691, 0.5866], ["C", 0.8345, 0.5024, 0.5861], ["C", 0.0024, 0.8357, 0.5872], ["C", 0.0007, 0.3342, 0.5857], ["Si", 0.1664, 0.6669, 0.5452], ["Si", 0.3327, 1.0, 0.5454], ["Si", 0.1666, 0.1663, 0.5452], ["Si", 0.3341, 0.5007, 0.5449], ["Si", 0.5003, 0.8335, 0.5454], ["Si", 0.4994, 0.3335, 0.5451], ["Si", 0.6667, 0.6671, 0.5453], ["Si", 0.8332, 0.9994, 0.5449], ["Si", 0.6667, 0.167, 0.545], ["Si", 0.8336, 0.5005, 0.5449], ["Si", 0.0007, 0.8338, 0.5454], ["Si", 0.0001, 0.3335, 0.5447], ["C", 0.1667, 0.5, 0.5313], ["C", 0.3333, 0.8333, 0.5313], ["C", 0.1667, 1.0, 0.5313], ["C", 0.3333, 0.3333, 0.5313], ["C", 0.5, 0.6667, 0.5313], ["C", 0.5, 0.1667, 0.5313], ["C", 0.6667, 0.5, 0.5313], ["C", 0.8333, 0.8333, 0.5313], ["C", 0.6667, 1.0, 0.5313], ["C", 0.8333, 0.3333, 0.5313], ["C", 0.0, 0.6667, 0.5313], ["C", 0.0, 0.1667, 0.5313], ["Si", 0.1667, 0.5, 0.4898], ["Si", 0.3333, 0.8333, 0.4898], ["Si", 0.1667, 1.0, 0.4898], ["Si", 0.3333, 0.3333, 0.4898], ["Si", 0.5, 0.6667, 0.4898], ["Si", 0.5, 0.1667, 0.4898], ["Si", 0.6667, 0.5, 0.4898], ["Si", 0.8333, 0.8333, 0.4898], ["Si", 0.6667, 1.0, 0.4898], ["Si", 0.8333, 0.3333, 0.4898], ["Si", 0.0, 0.6667, 0.4898], ["Si", 0.0, 0.1667, 0.4898], ["C", 0.1667, 0.6667, 0.476], ["C", 0.3333, 0.0, 0.476], ["C", 0.1667, 0.1667, 0.476], ["C", 0.3333, 0.5, 0.476], ["C", 0.5, 0.8333, 0.476], ["C", 0.5, 0.3333, 0.476], ["C", 0.6667, 0.6667, 0.476], ["C", 0.8333, 0.0, 0.476], ["C", 0.6667, 0.1667, 0.476], ["C", 0.8333, 0.5, 0.476], ["C", 0.0, 0.8333, 0.476], ["C", 0.0, 0.3333, 0.476], ["Si", 0.1667, 0.6667, 0.4347], ["Si", 0.3333, 0.0, 0.4347], ["Si", 0.1667, 0.1667, 0.4347], ["Si", 0.3333, 0.5, 0.4347], ["Si", 0.5, 0.8333, 0.4347], ["Si", 0.5, 0.3333, 0.4347], ["Si", 0.6667, 0.6667, 0.4347], ["Si", 0.8333, 0.0, 0.4347], ["Si", 0.6667, 0.1667, 0.4347], ["Si", 0.8333, 0.5, 0.4347], ["Si", 0.0, 0.8333, 0.4347], ["Si", 0.0, 0.3333, 0.4347], ["C", 1.0, 0.5, 0.421], ["C", 0.1667, 0.8333, 0.421], ["C", 0.0, 0.0, 0.421], ["C", 0.1667, 0.3333, 0.421], ["C", 0.3333, 0.6667, 0.421], ["C", 0.3333, 0.1667, 0.421], ["C", 0.5, 0.5, 0.421], ["C", 0.6667, 0.8333, 0.421], ["C", 0.5, 1.0, 0.421], ["C", 0.6667, 0.3333, 0.421], ["C", 0.8333, 0.6667, 0.421], ["C", 0.8333, 0.1667, 0.421], ["Si", 1.0, 0.5, 0.3796], ["Si", 0.1667, 0.8333, 0.3796], ["Si", 0.0, 0.0, 0.3796], ["Si", 0.1667, 0.3333, 0.3796], ["Si", 0.3333, 0.6667, 0.3796], ["Si", 0.3333, 0.1667, 0.3796], ["Si", 0.5, 0.5, 0.3796], ["Si", 0.6667, 0.8333, 0.3796], ["Si", 0.5, 1.0, 0.3796], ["Si", 0.6667, 0.3333, 0.3796], ["Si", 0.8333, 0.6667, 0.3796], ["Si", 0.8333, 0.1667, 0.3796], ["C", 0.1667, 0.6667, 0.3657], ["C", 0.3333, 0.0, 0.3657], ["C", 0.1667, 0.1667, 0.3657], ["C", 0.3333, 0.5, 0.3657], ["C", 0.5, 0.8333, 0.3657], ["C", 0.5, 0.3333, 0.3657], ["C", 0.6667, 0.6667, 0.3657], ["C", 0.8333, 0.0, 0.3657], ["C", 0.6667, 0.1667, 0.3657], ["C", 0.8333, 0.5, 0.3657], ["C", 0.0, 0.8333, 0.3657], ["C", 0.0, 0.3333, 0.3657], ["H", 0.1667, 0.6667, 0.3423], ["H", 0.3333, 0.0, 0.3423], ["H", 0.1667, 0.1667, 0.3423], ["H", 0.3333, 0.5, 0.3423], ["H", 0.5, 0.8333, 0.3423], ["H", 0.5, 0.3333, 0.3423], ["H", 0.6667, 0.6667, 0.3423], ["H", 0.8333, 0.0, 0.3423], ["H", 0.6667, 0.1667, 0.3423], ["H", 0.8333, 0.5, 0.3423], ["H", 0.0, 0.8333, 0.3423], ["H", 0.0, 0.3333, 0.3423], ["Si", 0.002, 0.5007, 0.0015], ["Si", 0.1644, 0.8323, 0.9996], ["Si", 0.9981, 0.9964, 0.999], ["Si", 0.167, 0.3314, 0.9993], ["Si", 0.334, 0.6669, 0.9989], ["Si", 0.3281, 0.1609, 0.0005], ["Si", 0.4974, 0.4956, 0.0003], ["Si", 0.6629, 0.8315, 1.0], ["Si", 0.5012, 0.9983, 0.9992], ["Si", 0.6683, 0.3324, 0.0011], ["Si", 0.8301, 0.6626, 0.0004], ["Si", 0.8348, 0.1656, 0.0004], ["C", 0.1683, 0.6677, 0.0136], ["C", 0.3328, 0.9967, 0.0135], ["C", 0.1636, 0.1639, 0.0135], ["C", 0.3331, 0.4994, 0.0132], ["C", 0.4986, 0.832, 0.0136], ["C", 0.4987, 0.33, 0.0137], ["C", 0.6644, 0.6643, 0.0133], ["C", 0.832, 0.9976, 0.0134], ["C", 0.6672, 0.1651, 0.0136], ["C", 0.8337, 0.4992, 0.0143], ["C", 0.9976, 0.8302, 0.0134], ["C", 0.0008, 0.3326, 0.0139], ["Si", 0.1675, 0.6673, 0.055], ["Si", 0.3332, 0.999, 0.0549], ["Si", 0.1657, 0.166, 0.0548], ["Si", 0.3332, 0.5, 0.0548], ["Si", 0.4994, 0.833, 0.0549], ["Si", 0.4995, 0.3326, 0.0551], ["Si", 0.6662, 0.6663, 0.055], ["Si", 0.8332, 0.9995, 0.0549], ["Si", 0.6665, 0.1661, 0.055], ["Si", 0.8334, 0.5, 0.0555], ["Si", 0.9996, 0.8328, 0.0549], ["Si", 0.0002, 0.333, 0.0551], ["C", 0.1667, 0.5, 0.0688], ["C", 0.3333, 0.8333, 0.0688], ["C", 0.1667, 1.0, 0.0688], ["C", 0.3333, 0.3333, 0.0688], ["C", 0.5, 0.6667, 0.0688], ["C", 0.5, 0.1667, 0.0688], ["C", 0.6667, 0.5, 0.0688], ["C", 0.8333, 0.8333, 0.0688], ["C", 0.6667, 1.0, 0.0688], ["C", 0.8333, 0.3333, 0.0688], ["C", 0.0, 0.6667, 0.0688], ["C", 0.0, 0.1667, 0.0688], ["Si", 0.1667, 0.5, 0.1103], ["Si", 0.3333, 0.8333, 0.1103], ["Si", 0.1667, 1.0, 0.1103], ["Si", 0.3333, 0.3333, 0.1103], ["Si", 0.5, 0.6667, 0.1103], ["Si", 0.5, 0.1667, 0.1103], ["Si", 0.6667, 0.5, 0.1103], ["Si", 0.8333, 0.8333, 0.1103], ["Si", 0.6667, 1.0, 0.1103], ["Si", 0.8333, 0.3333, 0.1103], ["Si", 0.0, 0.6667, 0.1103], ["Si", 0.0, 0.1667, 0.1103], ["C", 0.1667, 0.6667, 0.1241], ["C", 0.3333, 0.0, 0.1241], ["C", 0.1667, 0.1667, 0.1241], ["C", 0.3333, 0.5, 0.1241], ["C", 0.5, 0.8333, 0.1241], ["C", 0.5, 0.3333, 0.1241], ["C", 0.6667, 0.6667, 0.1241], ["C", 0.8333, 0.0, 0.1241], ["C", 0.6667, 0.1667, 0.1241], ["C", 0.8333, 0.5, 0.1241], ["C", 0.0, 0.8333, 0.1241], ["C", 0.0, 0.3333, 0.1241], ["Si", 0.1667, 0.6667, 0.1654], ["Si", 0.3333, 0.0, 0.1654], ["Si", 0.1667, 0.1667, 0.1654], ["Si", 0.3333, 0.5, 0.1654], ["Si", 0.5, 0.8333, 0.1654], ["Si", 0.5, 0.3333, 0.1654], ["Si", 0.6667, 0.6667, 0.1654], ["Si", 0.8333, 0.0, 0.1654], ["Si", 0.6667, 0.1667, 0.1654], ["Si", 0.8333, 0.5, 0.1654], ["Si", 0.0, 0.8333, 0.1654], ["Si", 0.0, 0.3333, 0.1654], ["C", 1.0, 0.5, 0.1791], ["C", 0.1667, 0.8333, 0.1791], ["C", 0.0, 0.0, 0.1791], ["C", 0.1667, 0.3333, 0.1791], ["C", 0.3333, 0.6667, 0.1791], ["C", 0.3333, 0.1667, 0.1791], ["C", 0.5, 0.5, 0.1791], ["C", 0.6667, 0.8333, 0.1791], ["C", 0.5, 1.0, 0.1791], ["C", 0.6667, 0.3333, 0.1791], ["C", 0.8333, 0.6667, 0.1791], ["C", 0.8333, 0.1667, 0.1791], ["Si", 1.0, 0.5, 0.2205], ["Si", 0.1667, 0.8333, 0.2205], ["Si", 0.0, 0.0, 0.2205], ["Si", 0.1667, 0.3333, 0.2205], ["Si", 0.3333, 0.6667, 0.2205], ["Si", 0.3333, 0.1667, 0.2205], ["Si", 0.5, 0.5, 0.2205], ["Si", 0.6667, 0.8333, 0.2205], ["Si", 0.5, 1.0, 0.2205], ["Si", 0.6667, 0.3333, 0.2205], ["Si", 0.8333, 0.6667, 0.2205], ["Si", 0.8333, 0.1667, 0.2205], ["C", 0.1667, 0.6667, 0.2344], ["C", 0.3333, 0.0, 0.2344], ["C", 0.1667, 0.1667, 0.2344], ["C", 0.3333, 0.5, 0.2344], ["C", 0.5, 0.8333, 0.2344], ["C", 0.5, 0.3333, 0.2344], ["C", 0.6667, 0.6667, 0.2344], ["C", 0.8333, 0.0, 0.2344], ["C", 0.6667, 0.1667, 0.2344], ["C", 0.8333, 0.5, 0.2344], ["C", 0.0, 0.8333, 0.2344], ["C", 0.0, 0.3333, 0.2344], ["H", 0.1667, 0.6667, 0.2578], ["H", 0.3333, 0.0, 0.2578], ["H", 0.1667, 0.1667, 0.2578], ["H", 0.3333, 0.5, 0.2578], ["H", 0.5, 0.8333, 0.2578], ["H", 0.5, 0.3333, 0.2578], ["H", 0.6667, 0.6667, 0.2578], ["H", 0.8333, 0.0, 0.2578], ["H", 0.6667, 0.1667, 0.2578], ["H", 0.8333, 0.5, 0.2578], ["H", 0.0, 0.8333, 0.2578], ["H", 0.0, 0.3333, 0.2578], ["Mg", 0.6589, 0.6684, 0.9426], ["Mg", 0.9722, 0.8131, 0.9397], ["Mg", 0.1674, 0.6729, 0.94], ["O", 0.7106, 0.8777, 0.6992], ["Mg", 0.4922, 0.3108, 0.9476], ["O", 0.6751, 0.339, 0.9648], ["Mg", 0.5178, 0.8788, 0.7723], ["Mg", 0.4478, 0.7606, 0.8328], ["O", 0.6739, 0.8438, 0.6374], ["O", 0.416, 0.8587, 0.6936], ["O", 0.6664, 0.536, 0.6978], ["O", 0.1609, 0.1099, 0.7515], ["La", 0.769, 0.3988, 0.8257], ["O", 0.1597, 0.8339, 0.9632], ["Mg", 0.8269, 0.9883, 0.9432], ["O", 0.1468, 0.4252, 0.788], ["O", 0.1826, 0.2236, 0.8241], ["Mg", 0.352, 0.5372, 0.7772], ["Mg", 0.793, 0.0513, 0.8166], ["O", 0.0009, 0.4913, 0.636], ["O", 0.5829, 0.8099, 0.8657], ["O", 0.9869, 0.9817, 0.9633], ["Mg", 0.6636, 0.3364, 0.7107], ["Mg", 0.6757, 0.1721, 0.9389], ["O", 0.9769, 0.2035, 0.6863], ["O", 0.8937, 0.1053, 0.8561], ["Mg", 0.3216, 0.4978, 0.9397], ["La", 0.1076, 0.342, 0.7207], ["O", 0.6683, 0.345, 0.6354], ["O", 0.9398, 0.4056, 0.8576], ["O", 0.4441, 0.233, 0.71], ["Mg", 0.7971, 0.926, 0.88], ["Mg", 0.4707, 0.4268, 0.719], ["O", 0.508, 0.0022, 0.9632], ["O", 0.5785, 0.047, 0.7481], ["O", 0.3568, 0.6948, 0.756], ["Mg", 0.8367, 0.9581, 0.7615], ["Mg", 0.2683, 0.7388, 0.7221], ["O", 0.6225, 0.1654, 0.858], ["O", 0.6489, 0.1723, 0.689], ["O", 0.918, 0.1694, 0.754], ["La", 0.1497, 0.8088, 0.8709], ["O", 0.5048, 0.3641, 0.8607], ["O", 0.2746, 0.046, 0.8616], ["O", 0.232, 0.678, 0.8439], ["O", 0.9428, 0.0034, 0.8], ["O", 0.172, 0.3392, 0.6343], ["Mg", 0.0905, 0.1934, 0.7826], ["La", 0.1805, 0.7048, 0.7889], ["O", 0.4756, 0.2342, 0.8051], ["Mg", 0.5352, 0.092, 0.8201], ["O", 0.3325, 0.6676, 0.9627], ["O", 0.9492, 0.5855, 0.7958], ["Mg", 0.6759, 0.5105, 0.6551], ["Mg", 0.3445, 0.2146, 0.837], ["Mg", 0.7631, 0.2179, 0.7616], ["O", 0.0057, 0.5063, 0.9655], ["Mg", 0.0234, 0.0374, 0.8393], ["Mg", 0.796, 0.1975, 0.8792], ["Mg", 0.8514, 0.0113, 0.6642], ["O", 0.3332, 0.1763, 0.6374], ["Mg", 0.0632, 0.9072, 0.736], ["La", 0.3731, 0.0393, 0.6744], ["O", 0.4306, 0.4243, 0.7606], ["Mg", 0.007, 0.3431, 0.9437], ["O", 0.2964, 0.8486, 0.9114], ["La", 0.1564, 0.4192, 0.8386], ["La", 0.4898, 0.6969, 0.6722], ["O", 0.8373, 0.6686, 0.6361], ["Mg", 0.0085, 0.3274, 0.6533], ["Mg", 0.8046, 0.5774, 0.7677], ["O", 0.1666, 0.8277, 0.6383], ["O", 0.736, 0.1889, 0.8036], ["Mg", 0.5047, 0.4383, 0.8002], ["O", 0.326, 0.1545, 0.9651], ["O", 0.499, 0.5981, 0.9124], ["O", 0.2138, 0.8614, 0.7469], ["O", 0.658, 0.8281, 0.964], ["O", 0.8436, 0.3353, 0.9171], ["O", 0.4963, 0.488, 0.9637], ["Mg", 0.6187, 0.9992, 0.7097], ["O", 0.5047, 0.0157, 0.6358], ["O", 0.8407, 0.1668, 0.9642], ["Mg", 0.3434, 0.0045, 0.9425], ["O", 0.9903, 0.6554, 0.9136], ["O", 0.7015, 0.5763, 0.8072], ["O", 0.1681, 0.3383, 0.9637], ["O", 0.8199, 0.6505, 0.9636], ["O", 0.8392, 0.1634, 0.6346], ["O", 0.4212, 0.5613, 0.8208], ["Mg", 0.8027, 0.7897, 0.808], ["Mg", 0.9973, 0.4887, 0.8953], ["O", 0.9973, 0.8561, 0.6955], ["O", 0.5017, 0.5027, 0.6367], ["Mg", 0.4801, 0.1824, 0.8802], ["O", 0.1436, 0.5684, 0.6974], ["O", 0.4184, 0.8969, 0.8069], ["O", 0.3264, 0.6679, 0.636], ["O", 0.6696, 0.866, 0.7928], ["O", 0.8142, 0.8244, 0.9157], ["O", 0.8806, 0.8275, 0.8509], ["Mg", 0.3238, 0.3402, 0.6563], ["La", 0.6089, 0.6056, 0.866], ["O", 0.7268, 0.0362, 0.9109], ["Mg", 0.8452, 0.4948, 0.9428], ["Mg", 0.6828, 0.1832, 0.6489], ["Mg", 0.1576, 0.6487, 0.6578], ["O", 0.1608, 0.4984, 0.9156], ["O", 0.734, 0.3828, 0.7504], ["Mg", 0.9983, 0.8359, 0.6543], ["Mg", 0.7957, 0.7486, 0.7096], ["La", 0.3872, 0.1329, 0.7571], ["O", 0.3407, 0.4435, 0.6927], ["La", 0.5018, 0.8267, 0.9155], ["O", 0.5004, 0.1769, 0.9204], ["O", 0.9905, 0.9958, 0.6365], ["O", 0.8552, 0.7788, 0.7522]]}, "definitions": "The barrier for holes is the channel's valence edge less the insulator's, and that for electrons is the insulator's conduction edge less the channel's. By our own rule, the glass's valence edge passes over one filled level for every 20 anions, which in oxides usually puts it 0.2 to 0.7 eV under the highest, and with nitrogen can put it further. Its conduction edge passes over up to as many empty levels that are spread over fewer than ten atoms.", "run_times": ["r²SCAN and HSE06 on the channel's crystal (8 atoms): 8 s on 16 vCPUs (Intel Xeon).", "melt, quench and vibrations of the glass with PET-MAD, 6 runs (126 atoms): 1,002 to 2,464 s each on 4 vCPUs (AMD EPYC, Intel Xeon).", "r²SCAN relaxation of the glass in the DFT code, 6 runs (126 atoms): 178 to 383 s each on 16 vCPUs (AMD EPYC, Intel Xeon).", "levels of the glass in the DFT code, once with HSE06 and twice with dielectric-dependent PBE0, 6 runs (126 atoms): 284 to 640 s each on 16 vCPUs (AMD EPYC, Intel Xeon).", "melt and quench of the insulator on the channel with PET-MAD, 10 runs (285 atoms): 657 to 2,538 s each on 16 vCPUs (AMD EPYC, Intel Xeon).", "r²SCAN relaxation of the stack in the DFT code, 10 runs (381 atoms): 284 to 684 s each on 16 vCPUs (Intel Xeon)."]}